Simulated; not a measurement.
{"formula": "Nb2AlC", "space_group": "P6_3/mmc", "property": "orbital make-up of the electronic states", "method": {"name": "r²SCAN, with Löwdin's projections of the states", "program": "our DFT code", "known_error": "In our tests on 61 crystals, our DFT code and VASP agreed within 0.05 eV on a centre and 1 point on a share nine times in ten, but another choice of orbitals often changes a share by 10 to 60% of itself, and typically moves a centre by 0.1 eV, or by 0.3 for an early metal's d and 0.7 for a metal's p."}, "notes": ["Our DFT code projects the states on free atoms' orbitals, made orthogonal by Löwdin's method, and our own script averages over energy, so counts and shares are approximate.", "A shell's centre is the mean energy of the middle 80% of its filled states, over all its element's atoms, and its marks are the means around their 10% and 90% points. Its count includes its share of the bonds, so a formally empty shell has one too.", "Energies are from the Fermi level, and states are counted down to −17 eV. A shell may have gaps between its marks, so its centre is a mean and needn't be a level. Weight in a distant band can pull a mark far out, and the centre too.", "Densities of states are of both spins, and are converged to about 5%, except beside narrow peaks and in dips. Those at the Fermi level are averaged over about 0.1 eV, so beside a steep edge they take in its tail.", "The rest of the states lies in shells that aren't named, such as most elements' outer s, or in no orbital, as between the atoms. Most metals' empty p shells aren't projected on, so their neighbours' counts and shares take in part of that weight."], "values": {"filled_shells": {"Nb 4d": {"electrons_per_atom": 4.1, "centre_eV": -3.18, "lower_mark_eV": -7.5, "upper_mark_eV": -0.8}, "Al 3p": {"electrons_per_atom": 2.1, "centre_eV": -3.0, "lower_mark_eV": -6.7, "upper_mark_eV": -1.3}, "C 2p": {"electrons_per_atom": 3.1, "centre_eV": -4.7, "lower_mark_eV": -6.1, "upper_mark_eV": -3.1}}, "states_at_the_fermi_level_per_eV_per_atom": 0.39, "mean_states_per_eV_per_atom_in_ranges_from_the_fermi_level": {"−1.5 to 0 eV": 0.35, "−0.3 to 0 eV": 0.35, "0 to 0.3 eV": 0.38, "0 to 1.5 eV": 0.53}, "shares_at_the_fermi_level_percent": {"Nb 4d": 87, "Al 3p": 6, "C 2p": 4, "the rest": 3}, "states_at_the_fermi_level_per_eV_per_atom_of_its_element": {"Nb 4d": 0.68, "Al 3p": 0.094, "C 2p": 0.063}}, "structure": {"cell": {"a": 3.104, "c": 13.956}, "sites": [["Nb", "4f", "1/3", "2/3", 0.5894], ["Al", "2c", "1/3", "2/3", 0.25], ["C", "2a", 0, 0, 0]], "relaxed_in": "r²SCAN", "starting_structure": "a calculated one from the Materials Project"}, "ground_state": {"method": "r²SCAN", "program": "our DFT code", "energy_above_hull_meV_per_atom": 1, "magnetic_order": "none"}, "notes_on_the_results": {"notes": ["Within 1.5 eV of the Fermi level the density of states, per eV and atom and averaged over about 0.1 eV, is highest (0.82) at +1.40 eV. Within 1.5 eV of the Fermi level it is lowest (0.27) at −0.95 eV."]}, "run_times": {"this_property": ["Our DFT code, r²SCAN single point with density of states (8 atoms, 507 k-points, 2,880-point k-mesh for the density of states): 20 s on 4 vCPUs (AMD EPYC)."]}}